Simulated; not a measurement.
{"formula": "Zn7(SO4)2(OH)10", "space_group": "P-1", "property": "Bader charges", "method": {"name": "r²SCAN, with Bader's analysis of the density", "program": "our DFT code", "known_error": "In our tests on over 100 crystals, our DFT code's and VASP's mean charges of an element differed by 0.01 e in the median, and by about 0.3 e at most, in perchlorates, where our DFT code's match a calculation with all the electrons."}, "notes": ["Sites are numbered by element in the order of the structure's list, and are given only where an element's atoms differ by 0.05 e or more.", "A Bader charge is not an oxidation state: in a salt it's usually smaller, and in an alloy it also counts how the atoms share the space.", "Our own script averages the atoms' charges, and gives any maximum of the density on a bond between two like atoms of a non-metal or metalloid to those atoms.", "The remaining notes are on the crystal's structure and ground state.", "The gap in r²SCAN is typically 20 to 30% too narrow, by our tests."], "values": {"mean_charges_e": {"Zn": 1.39, "H": 0.62, "S": 4.04, "O": -1.33}, "charges_of_unlike_sites_e": {"Zn1": 1.41, "Zn2": 1.4, "Zn3": 1.36, "Zn4": 1.39, "O1": -1.41, "O2": -1.27, "O3": -1.26, "O4": -1.27, "O5": -1.42, "O6": -1.27, "O7": -1.28, "O8": -1.42, "O9": -1.4}, "mean_basin_volumes_Å3": {"Zn": 9.7, "H": 2.0, "S": 3.5, "O": 14.5}}, "structure": {"cell": {"a": 5.452, "b": 8.013, "c": 8.941, "alpha": 67.11, "beta": 85.32, "gamma": 84.61}, "sites": [["Zn", "1a", 0, 0, 0], ["Zn", "2i", -0.0009, 0.6584, 0.332], ["Zn", "2i", 0.4605, 0.6512, 0.6066], ["Zn", "2i", 0.4963, 0.8127, 0.1883], ["H", "2i", 0.1089, 0.3222, 0.4009], ["H", "2i", 0.2297, -0.0064, 0.7445], ["H", "2i", 0.2248, 0.6607, 0.0631], ["H", "2i", 0.2163, 0.8929, 0.4005], ["H", "2i", 0.253, 0.4458, 0.8498], ["S", "2i", 0.2848, 0.221, 0.1766], ["O", "2i", 0.0879, 0.1553, 0.3037], ["O", "2i", 0.1855, 0.402, 0.4401], ["O", "2i", 0.196, 0.0893, 0.7857], ["O", "2i", 0.1988, 0.7513, 0.1107], ["O", "2i", 0.2326, 0.4073, 0.0639], ["O", "2i", 0.2898, 0.7751, 0.4065], ["O", "2i", 0.2966, 0.435, 0.7453], ["O", "2i", 0.3189, 0.0979, 0.0827], ["O", "2i", 0.4767, 0.7961, 0.7435]], "relaxed_in": "r²SCAN", "starting_structure": "a calculated one from the Materials Project"}, "ground_state": {"method": "r²SCAN", "program": "our DFT code", "energy_above_hull_meV_per_atom": 0, "magnetic_order": "none"}, "run_times": {"this_property": ["Our DFT code, r²SCAN single point with Bader charges (37 atoms, 112 k-points): 36 s on 16 vCPUs (AMD EPYC)."]}}